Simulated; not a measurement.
{"formula": "K2Fe2O(C2O4)2Cl2·4H2O", "space_group": "Fdd2", "property": "electric field gradients and quadrupole couplings", "method": {"name": "r²SCAN+U+rVV10 (U = 2.5 eV on Fe)", "program": "dft", "known_error": "In our tests on 74 crystals, none a known magnet or with a U, 83 quadrupole couplings lay typically 10% from the measured ones, but small ones can be far off, and in four salts with nearly degenerate d orbitals Fe's Mössbauer splittings were mostly 1.6 to 3 times too large."}, "notes": ["The gradients are for atoms at rest. Vzz is the tensor's principal value of largest size. A coupling is the size of eQVzz/h, for the isotope's tabulated quadrupole moment Q (Stone, IAEA, INDC(NDS)-0833, 2021). A site's number counts its element's sites in the structure's order.", "The gradients are those of the magnetic state, whose order, uneven filling of the orbitals or slight distortion can give a site a gradient or an asymmetry that the structure's symmetry forbids. Where it makes a site's atoms differ, the largest is given. An NQR line leaves out the hyperfine field of that order, which would split it.", "Our tests had no ²H. Where water or a CH₃, NH₃ or NH₄ group turns, a measured coupling is an average, and can be far smaller.", "The remaining notes are on the crystal's structure and ground state.", "In our tests on oxides, the gap in r²SCAN with a U missed measured ones by 0.5 eV on average, and was about as often too wide as too narrow.", "r²SCAN+U+rVV10 can choose the wrong magnetic order, or give one to a crystal that really has none."], "caution": "Some of these results are doubtful; see the notes after them.", "values": {"sites": {"K": {"Vzz_1e21_V_per_m2": 1.56, "asymmetry": 0.95, "isotope": "39K", "quadrupole_coupling_size_MHz": 2.28, "highest_NQR_line_MHz": 1.3}, "Fe": {"Vzz_1e21_V_per_m2": -8.15, "asymmetry": 0.3}, "H1": {"Vzz_1e21_V_per_m2": 3.93, "asymmetry": 0.12, "isotope": "2H", "quadrupole_coupling_size_MHz": 0.272, "highest_NQR_line_MHz": 0.212}, "H2": {"Vzz_1e21_V_per_m2": 4.2, "asymmetry": 0.12, "isotope": "2H", "quadrupole_coupling_size_MHz": 0.29, "highest_NQR_line_MHz": 0.226}, "H3": {"Vzz_1e21_V_per_m2": 4.13, "asymmetry": 0.12, "isotope": "2H", "quadrupole_coupling_size_MHz": 0.285, "highest_NQR_line_MHz": 0.223}, "H4": {"Vzz_1e21_V_per_m2": 4.05, "asymmetry": 0.12, "isotope": "2H", "quadrupole_coupling_size_MHz": 0.28, "highest_NQR_line_MHz": 0.218}, "C1": {"Vzz_1e21_V_per_m2": 3.63, "asymmetry": 0.28}, "C2": {"Vzz_1e21_V_per_m2": 3.76, "asymmetry": 0.35}, "O1": {"Vzz_1e21_V_per_m2": 3.25, "asymmetry": 0.49, "isotope": "17O", "quadrupole_coupling_size_MHz": 2.01, "highest_NQR_line_MHz": 0.578}, "O2": {"Vzz_1e21_V_per_m2": -10.0, "asymmetry": 0.88, "isotope": "17O", "quadrupole_coupling_size_MHz": 6.19, "highest_NQR_line_MHz": 1.67}, "O3": {"Vzz_1e21_V_per_m2": -10.6, "asymmetry": 0.66, "isotope": "17O", "quadrupole_coupling_size_MHz": 6.55, "highest_NQR_line_MHz": 1.83}, "O4": {"Vzz_1e21_V_per_m2": -14.8, "asymmetry": 0.8, "isotope": "17O", "quadrupole_coupling_size_MHz": 9.15, "highest_NQR_line_MHz": 2.5}, "O5": {"Vzz_1e21_V_per_m2": -10.9, "asymmetry": 0.59, "isotope": "17O", "quadrupole_coupling_size_MHz": 6.74, "highest_NQR_line_MHz": 1.91}, "O6": {"Vzz_1e21_V_per_m2": -15.4, "asymmetry": 0.79, "isotope": "17O", "quadrupole_coupling_size_MHz": 9.5, "highest_NQR_line_MHz": 2.6}, "O7": {"Vzz_1e21_V_per_m2": -10.5, "asymmetry": 0.77, "isotope": "17O", "quadrupole_coupling_size_MHz": 6.5, "highest_NQR_line_MHz": 1.79}, "Cl": {"Vzz_1e21_V_per_m2": 6.62, "asymmetry": 0.46, "Vzz_axis": "towards a neighbouring Fe", "isotope": "35Cl", "quadrupole_coupling_size_MHz": 13.1, "highest_NQR_line_MHz": 6.77}}}, "structure": {"cell": {"a": 15.082, "b": 23.925, "c": 8.35}, "sites": [["K", "16b", 0.0238, 0.0788, 0], ["Fe", "16b", 0.0703, 0.4462, 0.893], ["H", "16b", 0.0233, 0.3027, 0.3624], ["H", "16b", 0.083, 0.2302, 0.1727], ["H", "16b", 0.1182, 0.491, 0.2637], ["H", "16b", 0.0812, 0.3042, 0.5124], ["C", "16b", 0.0458, 0.11, 0.6023], ["C", "16b", 0.059, 0.1383, 0.4389], ["O", "8a", 0, 0, 0.3078], ["O", "16b", 0.0102, 0.4289, 0.108], ["O", "16b", 0.0152, 0.1193, 0.3242], ["O", "16b", 0.0666, 0.3258, 0.4177], ["O", "16b", 0.0918, 0.128, 0.7155], ["O", "16b", 0.1092, 0.4883, 0.3782], ["O", "16b", 0.1131, 0.1783, 0.4334], ["Cl", "16b", 0.0721, 0.2574, 0.7545]], "relaxed_in": "r²SCAN+U+rVV10 (U = 2.5 eV on Fe)", "starting_structure": "a measured one from the Crystallography Open Database"}, "ground_state": {"method": "r²SCAN+U+rVV10", "program": "dft", "energy_above_hull_meV_per_atom": 72, "magnetic_order": "antiferromagnetic"}, "notes_on_the_results": {"notes": ["By Löwdin's projections, Cl's p orbital along the axis of Vzz holds 1.81 electrons, and the two across it 1.90 each on average. These counts move charge from anions to cations, so they compare only between sites with like neighbours, and to about 0.03 electron. In our tests an imbalance of under 0.2 electron followed the gradient poorly.", "Where the asymmetry is near 1, Vzz's sign and axis say little."]}, "run_times": {"this_property": ["r²SCAN+U+rVV10 single point with electric field gradients (62 atoms, 75 k-points, spin-polarised): 2.7 min on 16 vCPUs (AMD EPYC).", "r²SCAN+U+rVV10 single point (62 atoms, 75 k-points, spin-polarised): 4.0 min on 16 vCPUs (AMD EPYC).", "Together these used 1.8 vCPU-hours."]}}